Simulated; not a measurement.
{"defect": "Sn in place of Ga", "passivant": "H", "place": "2.3 Å into the β-Ga₂O₃ from interface 1, β-Ga₂O₃(-201) under amorphous Al₂O₃", "stack": "amorphous Al₂O₃ on β-Ga₂O₃(-201)", "series": ["H beside an impurity on one Ga site of β-Ga₂O₃ (at Ga49) in a stack of amorphous Al₂O₃ on β-Ga₂O₃(-201), by the impurity", "H beside Sn on the Ga site of β-Ga₂O₃ in a stack of amorphous Al₂O₃ on β-Ga₂O₃(-201), by its depth at interface 1, β-Ga₂O₃(-201) under amorphous Al₂O₃"], "model": "The clean cell has 270 atoms and is 10.6 × 10.6 Å in the plane. It repeats 14 Å of β-Ga₂O₃ and 11 Å of amorphous Al₂O₃, with no vacuum. The periodic stack has 14 Å of β-Ga₂O₃(-201), at its own lattice, and 11 Å of amorphous Al₂O₃, with two abrupt interfaces and no hydrogen. The glass was melted and quenched between the crystal's faces, with springs to keep the crystal whole, on the learned potential NEP89, and then annealed on the learned potential PET-MAD, while a restraint kept the layers from polarising along the normal. This one was chosen from 8 that r²SCAN relaxed, by their energies, gaps, built-in fields and odd coordinations. r²SCAN aged it by keeping whichever of 350 local disturbances lowered it, and relaxed its atoms and its period. It keeps a mean in-plane tension of 4 GPa, the interfaces' own included. It is one model of many possible local structures. The Al₂O₃ has partly ordered, following the crystal, with its O in five planes, so it is no true glass, though its band edges are taken as the glass's.", "method": "Plane-wave PAW DFT in our DFT code, with waves that fade out about a cutoff of 510 eV and end at 561, the one k-point (¼, ¼, ¼) and 0.01 eV of Gaussian smearing. The meta-GGA r²SCAN and the screened hybrid HSE06 each relaxed all the atoms, at a fixed lattice. The learned potential PET-MAD, which knows no charge, relaxed 46 starts of the bare defect and 78 with the passivant, and proposed their forms. Rough neutral single points, and then the relaxed states' orbitals, suggested which charges could be stable with the Fermi level between about 0.0 and 4.4 eV on HSE06's scale below. No charge past ±4 was tried, nor past ±2 in a cell that differs from the clean one only by an O atom or an added H. r²SCAN relaxed the likeliest forms, and any that were built by rule, with the charge +1 or 0 when bare and +2, +1 or 0 with the passivant. In each charge that the bare defect or the passivated one held, it also relaxed any new form among the lowest two that another learned potential found from those forms and 32 or more distortions. For the bare and the passivated defect that search had two rounds, whose starts and forms are counted together, repeats included. The second had more and other distortions, and handed up to twice as many forms to r²SCAN. HSE06 relaxed the lowest of them, and further starts. Each charge's lowest state was then solved again with a free spin and a search for lower electronic states. A charge counts only if it stays at the defect, and its periodic images are removed by this study's own solution of Komsa and Pasquarello's model for layered dielectrics. The single points are only of the charges that HSE06 holds. So small a cell can't show a shallow level. A layer's band edges are calculated apart, in the same functional on a k-mesh, and lined up by the potential at its inner atoms. They are the bulk material's, and lack a thin layer's confinement, though a monolayer's are those of the lone sheet. A crystal's have r²SCAN's shift from spin–orbit coupling, which nothing else has, and a glass's lie in the tails of its bands. No energy has vibrations or temperature.", "known_errors": "Against 10 measured activation energies of H₂'s reaction with dangling bonds and of the H's loss, with zero-point terms, HSE06 was 0.35 eV off on average (16% of their size). That missed our marks, but beat predicting no change between like cases. The others' mean misses were: HISS 0.36 eV (17%), r²SCAN 0.39 eV (18%). At the Si and Ge of a channel, its barriers counted from H₂ in the gas were on average 0.33 eV too low (21%), and its energies to free an H atom 0.48 eV too high (18%). Some of the measured barriers count from H₂ dissolved in the oxide, which could move that first error by 0.1 eV (6%) either way. Those are all in Si, SiGe, SiC or SiO₂, and no other material's, passivant's or step's energy was checked. r²SCAN's anharmonic X–H stretches were on average 2.6% from 12 measured ones, some of them on free surfaces. That failed our check, as it did no better between like cases than predicting no change. Against 10 measured levels of dangling bonds at Si and SiC under SiO₂, HSE06 was 0.58 eV off on average (28% of the gap). That failed our check, as it did no better between like cases than predicting no change. On Si its +1/0 levels were on average 0.31 eV too low (28%), and its 0/−1 levels 0.13 eV too high (12%). On SiC those of a C adatom over a second-layer C, which may not be the measured centre, were 2.01 eV too high (62%). Against 46 measured levels of main-group defects in bulk crystals, placed in the middle of such stacks' channels, HSE06 gave a value for 43, and was 0.13 eV off on average (7% of the gap). That missed our marks, but beat predicting no change between like cases. Against 24 measured levels of transition metals placed likewise, HSE06 was 0.18 eV off on average (13% of the gap). That passed our check. Against 9 measured levels in insulators, which are less surely assigned, HSE06 gave a value for 7, and was 0.54 eV off on average (8% of the insulator's calculated gap), mostly too low. That missed our marks, but beat predicting no change between like cases. Against 36 measured valence offsets at insulators, HSE06 was 0.73 eV off on average (36% of their size), mostly too low. That missed our marks, but beat predicting no change between like cases. HSE06's isotropic hyperfine couplings were a median of 22% from 9 measured ones. That missed our marks, but beat predicting no change between like cases. This stack's HSE06 barrier for holes from β-Ga₂O₃ into amorphous Al₂O₃, as a mean over its interfaces, is 0.77 eV (14% of the latter layer's calculated gap) under the median of 3 laboratories' measurements, which span 0.8 eV. A 4×4 k-mesh moved r²SCAN's formation energies of seven defects by up to 0.03 eV (about 1%) in a stack on Si that is 12 Å wide, and a Si vacancy's by 0.18 eV (about 5%) in one of 11 Å. The search for forms had one round unless the method says two, and it can miss a lower one, above all in a glass. After one round, a harder search put some charge over 0.1 eV lower in r²SCAN in 18 of 70 random defects, by 0.55 eV on average (19% of those formation energies) and up to 1.3. After two, a third round did so in 8 of 50 others, by 0.47 eV on average (23% of those formation energies) and up to 1.0. A state with fewer than two unpaired electrons had our DFT code's light search for lower electronic states, and its standard one lowered none of 180 such states. In 139 defects, VASP's r²SCAN levels on the same structures differed by 0.02 eV on average (0.8% of the first layer's HSE06 gap). In 73 cases drawn at random, a wider search from another seed found a passivated form over 0.1 eV lower in r²SCAN for 21, by up to 3.44 eV (74% of its binding energy). In 69 cases, VASP's r²SCAN binding energy on the same structures differed by 0.03 eV on average (0.5%).", "notes": ["The lone interstitial: In HSE06's charge +1 it brings the new bond O105–H271.", "In HSE06 the valence band of amorphous Al₂O₃ reaches into the gap of β-Ga₂O₃, to 0.69 eV, so a level or a Fermi level under that lies in that band.", "Bare: None of the other charges that were tried gave HSE06 a deep level in that range. This cell can't show a shallow level.", "With the passivant: None of the other charges that were tried gave HSE06 a deep level in that range. This cell can't show a shallow level.", "With the passivant: In charge +2 it lies 3.5 Å into the β-Ga₂O₃ from interface 1, β-Ga₂O₃(-201) under amorphous Al₂O₃."], "conventions": "Edges, levels and orbitals count from each functional's own valence edge of β-Ga₂O₃, where that layer comes nearest to the bare defect, though a lone interstitial inside that layer counts from the edge at its own place. A built-in field makes that edge vary with depth, which moves any energy that changes the charge. A binding energy is what it takes to remove the passivant, and a reaction energy is negative where passivation gives energy off. An energy at an edge or at mid-gap has the Fermi level there in β-Ga₂O₃, and each defect in its lowest held charge. Atoms keep their numbers in the clean stack, added ones follow those, and z runs across the layers. Each near atom is at its periodic image nearest the defect, so a bond may cross the cell's edge. An IAO charge is an atom's charge in our DFT code's intrinsic atomic orbitals.", "band_edges_eV": {"HSE06": {"β-Ga₂O₃": {"valence": 0.0, "conduction": 4.19}, "amorphous Al₂O₃": {"valence": 0.69, "conduction": 6.12}}, "HISS": {"β-Ga₂O₃": {"valence": 0.0, "conduction": 5.35}, "amorphous Al₂O₃": {"valence": 0.75, "conduction": 7.26}}, "TASK": {"β-Ga₂O₃": {"valence": 0.0, "conduction": 4.22}, "amorphous Al₂O₃": {"valence": 0.74, "conduction": 6.86}}, "r²SCAN": {"β-Ga₂O₃": {"valence": 0.0, "conduction": 3.02}, "amorphous Al₂O₃": {"valence": 0.68, "conduction": 5.05}}, "G₀W₀ from HSE06, in the bulk crystal, on HSE06's scale, with no like correction to the defect's levels": {"known_error": "G₀W₀'s edges aren't shown to be better than the hybrids'. It has no vertex terms or vibrations, its gap of Si is 1.41 eV, or 26% over the 1.12 measured at room temperature, and a start from r²SCAN made seven crystals' gaps 6 to 15% narrower.", "β-Ga₂O₃": {"valence": -1.09, "conduction": 4.38}}}, "binding_energy_eV": {"against a free H atom": {"at the valence edge": {"HSE06": 5.02, "HISS": 5.67, "r²SCAN": 4.16}, "at mid-gap": {"HSE06": 2.92, "HISS": 2.99, "r²SCAN": 2.65}, "at the conduction edge": {"HSE06": 0.83, "HISS": 0.31, "r²SCAN": 1.14}}, "against interstitial H, as found at one place 4.3 Å into the β-Ga₂O₃": {"at the valence edge, where HSE06 gives that the charge +1": {"HSE06": -0.28, "r²SCAN": -0.29}, "at mid-gap, where HSE06 gives that the charge +1": {"HSE06": -0.28, "r²SCAN": -0.29}, "at the conduction edge, where HSE06 gives that the charge +1": {"HSE06": -0.28, "r²SCAN": -0.29}}}, "reaction_energy_at_mid-gap_eV": {"exchanging atoms with H₂ molecules": {"HSE06": -0.66, "HISS": -0.73, "r²SCAN": -0.32}}, "effect on the gap of β-Ga₂O₃": {"bare, it has the charge +1 across the gap, as a fixed charge or an ionised donor; with the passivant, it has the charge +2 across the gap, as a fixed charge or an ionised donor": ["HSE06", "HISS", "r²SCAN"]}, "lowest_held_charges_as_the_Fermi_level_rises_through_that_gap": {"bare": {"HSE06": ["+1"], "HISS": ["+1"], "TASK": ["+1"], "r²SCAN": ["+1"]}, "passivated": {"HSE06": ["+2"], "HISS": ["+2"], "r²SCAN": ["+2"]}}, "charge_transition_levels_eV": {"bare": "No deep level was found.", "passivated": "No deep level was found."}, "agreement_of_the_functionals": {"spread_of_the_binding_energy_at_mid-gap": "0.34 eV, or 12% of HSE06's binding energy", "all_give_the_reaction_with_the_elements_one_sign": true, "all_give_one_effect_on_the_gap": true}, "bare_at_mid-gap_in_HSE06": [{"charge": "+1", "net_spin_moment_mu_B": 0, "atoms": [{"atom": "Sn271", "bonds_angstrom": {"O148": 2.009, "O101": 2.011, "O109": 2.027, "O115": 2.053, "O130": 2.08, "O126": 2.108}, "iao_charge": 1.82}], "new_bonds_angstrom": {"O101–Sn271": 2.01, "O109–Sn271": 2.03, "O115–Sn271": 2.05, "O126–Sn271": 2.11, "O130–Sn271": 2.08, "O148–Sn271": 2.01}, "largest_move_of_a_host_atom_angstrom": {"within 5 Å": 0.09, "beyond": 0.04}, "included_correction_for_periodic_images_eV": 0.09}], "passivated_in_HSE06": [{"charge": "+2", "net_spin_moment_mu_B": 0, "atoms": [{"atom": "Sn271", "bonds_angstrom": {"O148": 2.005, "O101": 2.016, "O109": 2.032, "O115": 2.048, "O130": 2.07, "O126": 2.095}, "iao_charge": 1.82}, {"atom": "H272", "bonds_angstrom": {"O87": 1.023}, "iao_charge": 0.37}], "new_bonds_angstrom": {"O87–H272": 1.02, "O101–Sn271": 2.02, "O109–Sn271": 2.03, "O115–Sn271": 2.05, "O126–Sn271": 2.09, "O130–Sn271": 2.07, "O148–Sn271": 2.01}, "largest_move_of_a_host_atom_angstrom": {"within 5 Å": 0.19, "beyond": 0.09}, "included_correction_for_periodic_images_eV": 0.3, "near_atoms_angstrom": {"O93": [0.81, -0.82, -0.14], "Ga44": [-0.95, -1.24, -0.63], "Ga43": [1.29, 0.92, -0.64], "O109": [0.14, 2.09, 0.19], "O101": [-2.1, -0.08, 0.21], "H272": [1.49, -1.53, -1.27], "Sn271": [-1.49, 1.53, 1.27], "O148": [-0.39, 0.43, 2.54], "O64": [-0.78, -1.32, -2.48], "O66": [1.35, 0.75, -2.49], "O87": [1.96, -2.02, -2.03], "O115": [-2.68, 2.76, 0.14], "Ga28": [0.89, -0.92, -3.64], "O112": [1.39, -3.59, 0.23], "O111": [3.57, -1.47, 0.25], "O130": [-1.04, 3.29, 2.26], "O126": [-3.23, 1.2, 2.37], "Ga37": [3.8, -1.62, -1.59], "Ga38": [1.52, -3.85, -1.6]}}], "hydrogen's_vibrations_in_r²SCAN": {"charge": "+2", "stretches_with_only_that_bond's_atoms_moving_per_cm": [{"bond": "O87–H272", "length_angstrom": 1.031, "with_H": {"harmonic": 2484, "anharmonic_fundamental": 1849}, "with_D": {"harmonic": 1809, "anharmonic_fundamental": 1473}}], "harmonic_modes_of_its_H_with_all_other_atoms_held_per_cm": [1257, 1322, 2402], "their_zero_point_energy_eV": {"H": 0.309, "D": 0.218}}, "higher_forms_with_the_passivant": {"charge +2": {"r²SCAN": [{"eV_higher": 0.36, "net_spin_moment_mu_B": 0, "new_bonds_angstrom": {"O101–Sn271": 2.0, "O109–Sn271": 2.19, "O109–H272": 0.98, "O115–Sn271": 2.04, "O126–Sn271": 2.07, "O130–Sn271": 2.07, "O148–Sn271": 2.0}}, {"eV_higher": 0.43, "net_spin_moment_mu_B": 0, "new_bonds_angstrom": {"O101–Sn271": 2.16, "O101–H272": 0.98, "O109–Sn271": 2.02, "O115–Sn271": 2.04, "O126–Sn271": 2.1, "O130–Sn271": 2.06, "O148–Sn271": 2.0}}, {"eV_higher": 0.47, "net_spin_moment_mu_B": 0, "new_bonds_angstrom": {"O93–H272": 1.0, "O101–Sn271": 2.03, "O109–Sn271": 2.04, "O115–Sn271": 2.03, "O126–Sn271": 2.08, "O130–Sn271": 2.06, "O148–Sn271": 2.04}}, {"eV_higher": 0.53, "net_spin_moment_mu_B": 0, "new_bonds_angstrom": {"O101–Sn271": 1.99, "O109–Sn271": 2.01, "O115–Sn271": 2.03, "O126–Sn271": 2.1, "O130–Sn271": 2.07, "O148–Sn271": 2.18, "O148–H272": 1.03}}, {"eV_higher": 0.73, "net_spin_moment_mu_B": 0, "new_bonds_angstrom": {"O101–Sn271": 2.01, "O109–Sn271": 2.03, "O115–Sn271": 2.05, "O126–Sn271": 2.11, "O130–Sn271": 2.09, "O131–H272": 0.98, "O148–Sn271": 2.02}}, {"eV_higher": 0.95, "net_spin_moment_mu_B": 0, "new_bonds_angstrom": {"O101–Sn271": 2.01, "O109–Sn271": 2.14, "O109–H272": 1.0, "O115–Sn271": 2.04, "O126–Sn271": 2.07, "O130–Sn271": 2.08, "O148–Sn271": 2.01}}, {"eV_higher": 1.0, "net_spin_moment_mu_B": 0, "new_bonds_angstrom": {"O101–Sn271": 2.12, "O101–H272": 1.0, "O109–Sn271": 2.02, "O115–Sn271": 2.03, "O126–Sn271": 2.11, "O130–Sn271": 2.06, "O148–Sn271": 2.0}}]}}, "charges_tried_and_not_held_with_the_passivant": {"HSE06": {"+1": "an electron lay in the stack's own empty states, wholly or in part"}, "r²SCAN": {"+1": "an electron lay in the stack's own empty states, wholly or in part", "0": "an electron lay in the stack's own empty states, wholly or in part"}}, "run_times": ["r²SCAN relaxation in our DFT code, 23 runs (270 to 271 atoms): 60 to 564 s each on 16 vCPUs (AMD EPYC, AMD EPYC 9755, AMD EPYC 9R45, Intel Xeon, Intel Xeon 6975P-C).", "search of the defect's forms with the learned potential PET-MAD, 6 runs (270 to 271 atoms): 172 to 525 s each on 16 vCPUs (AMD EPYC, Intel Xeon).", "r²SCAN single point with a search for lower states in our DFT code, 3 runs (270 to 271 atoms): 108 to 288 s each on 16 vCPUs (AMD EPYC, Intel Xeon 6975P-C, Intel Xeon Platinum 8488C).", "r²SCAN rough single points on the proposed forms in our DFT code, 15 runs (270 to 271 atoms): 80 to 859 s each on 16 vCPUs (AMD EPYC, AMD EPYC 9755, Intel Xeon, Intel Xeon 6975P-C).", "r²SCAN relaxation in our DFT code, 21 runs (270 to 271 atoms): 10 to 15 s each on one H100.", "relaxations with a learned potential, and not DFT, 9 runs (270 to 271 atoms): 4 to 15 s each on one shared H100.", "r²SCAN single point with a search for lower states in our DFT code, 3 runs (270 to 271 atoms): 12 s each on one H100.", "HSE06 relaxation in our DFT code, 4 runs (270 to 271 atoms): 278 to 2,872 s each on 16 vCPUs (AMD EPYC, Intel Xeon, Intel Xeon 6975P-C).", "HSE06 single point with a search for lower states in our DFT code, 3 runs (270 to 271 atoms): 558 to 872 s each on 32 vCPUs (AMD EPYC, Intel Xeon).", "HSE06 relaxation in our DFT code, 4 runs (270 to 271 atoms): 14 to 29 s each on one H100.", "HSE06 single point with a search for lower states in our DFT code, 2 runs (270 to 271 atoms): 36 to 37 s each on one H100.", "HISS single point with a search for lower states in our DFT code, 2 runs (270 to 271 atoms): 50 to 53 s each on one H100.", "HISS single point with a search for lower states in our DFT code (270 atoms): 734 s on 32 vCPUs (AMD EPYC).", "TASK single point with a search for lower states in our DFT code (270 atoms): 12 s on one H100.", "TASK single point with a search for lower states in our DFT code (270 atoms): 107 s on 16 vCPUs (AMD EPYC).", "r²SCAN displacements of hydrogen in our DFT code (271 atoms): 765 s on 16 vCPUs (AMD EPYC 9755)."]}